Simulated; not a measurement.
{"formula": "Pb2YSbO6", "space_group": "C2/c", "property": "Bader charges", "method": {"name": "r²SCAN, with Bader's analysis of the density", "program": "our DFT code", "known_error": "In our tests on over 100 crystals, our DFT code's and VASP's mean charges of an element differed by 0.01 e in the median, and by about 0.3 e at most, in perchlorates, where our DFT code's match a calculation with all the electrons."}, "notes": ["A Bader charge is not an oxidation state: in a salt it's usually smaller, and in an alloy it also counts how the atoms share the space.", "Our own script averages the atoms' charges, and gives any maximum of the density on a bond between two like atoms of a non-metal or metalloid to those atoms.", "The values leave out spin–orbit coupling.", "The remaining notes are on the crystal's structure and ground state.", "The gap in r²SCAN is typically 20 to 30% too narrow, by our tests.", "With spin–orbit coupling a gap in r²SCAN is usually too narrow, so it needn't be nearer the real one than the gap without."], "structure": {"cell": {"a": 10.228, "b": 5.858, "c": 10.189, "beta": 108.61}, "sites": [["Pb", "8f", 0.1325, 0.2134, 0.6274], ["Y", "4e", 0, 0.2531, 0.25], ["Sb", "4c", 0.25, 0.25, 0], ["O", "8f", 0.1006, 0.204, 0.085], ["O", "8f", 0.149, 0.0363, 0.85], ["O", "8f", 0.157, 0.4853, 0.3844]], "relaxed_in": "r²SCAN", "starting_structure": "a measured one from the Crystallography Open Database"}, "values": {"mean_charges_e": {"Pb": 1.37, "Y": 2.25, "Sb": 3.06, "O": -1.34}, "mean_basin_volumes_Å3": {"Pb": 21.1, "Y": 12.1, "Sb": 8.8, "O": 13.6}}, "ground_state": {"method": "r²SCAN", "program": "our DFT code", "energy_above_hull_meV_per_atom": 12, "magnetic_order": "none"}, "run_times": {"this_property": ["Our DFT code, r²SCAN single point with Bader charges (20 atoms, 160 k-points): 14 s on 16 vCPUs (AMD EPYC)."]}}